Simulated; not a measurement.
{"formula": "KFeF4", "space_group": "Cmcm", "property": "electronic permittivity and Born charges", "method": {"name": "HSE06 perturbation theory, with the ions held, on the structure from r²SCAN+U (U = 2.5 eV on Fe), in its magnetic order and averaged over that order's domains", "program": "dft", "known_error": "In our tests of HSE06 on 15 magnetic insulators, beside four in which it gave no value or didn't finish, the electronic permittivity was typically 6% from the measured one, and no crystal's mean error was much over 10%, except in two compounds of Eu, whose values were 20 and 51% too high."}, "notes": ["The indices and the reflectance, at normal incidence, hold well below the gap and above the vibrations, and the polarisability is by Clausius and Mossotti's relation. A single permittivity is a mean over directions, and the single index and the reflectance follow from the mean electronic permittivity. The principal indices are listed lowest first, and the birefringence is their spread.", "Tensors have x along a and y in the plane of a and b, and a Born tensor is that of the atom at its site's listed position, with a row for each direction of the field. An element's sites are numbered in the structure's order.", "The structure's stability wasn't tested in HSE06.", "The remaining notes are on the crystal's structure and ground state.", "In our tests on five chlorides and bromides, the gap in r²SCAN with a U was up to 1.5 eV too narrow. We have tested no fluoride, whose gap may be several eV too narrow.", "r²SCAN+U can choose the wrong magnetic order, or give one to a crystal that really has none."], "structure": {"cell": {"a": 3.942, "b": 12.135, "c": 7.661}, "sites": [["K", "4c", 0, 0.2712, 0.25], ["Fe", "4a", 0, 0, 0], ["F", "4b", 0, 0.5, 0], ["F", "4c", 0, 0.0379, 0.25], ["F", "8f", 0, 0.1518, 0.5508]], "relaxed_in": "r²SCAN+U (U = 2.5 eV on Fe)", "starting_structure": "a calculated one from the Materials Project"}, "values": {"electronic_permittivity": 2.19, "refractive_index": 1.48, "principal_refractive_indices": [1.468, 1.482, 1.486], "birefringence": 0.019, "reflectance_below_the_gap": 0.037, "electronic_polarisability_Å3_per_formula_unit": 6.2, "electronic_permittivity_tensor": [[2.21, 0, 0], [0, 2.15, 0], [0, 0, 2.2]], "born_charges_e": [{"site": "K", "mean": 1.2, "tensor": [[1.12, 0, 0], [0, 1.25, 0], [0, 0, 1.21]]}, {"site": "Fe", "mean": 3.49, "tensor": [[3.66, 0, 0], [0, 3.2, -0.11], [0, 0.05, 3.61]]}, {"site": "F1", "mean": -1.24, "tensor": [[-2.45, 0, 0], [0, -0.59, 0.03], [0, 0.02, -0.68]]}, {"site": "F2", "mean": -1.22, "tensor": [[-0.66, 0, 0], [0, -0.72, 0], [0, 0, -2.29]]}, {"site": "F3", "mean": -1.11, "tensor": [[-0.84, 0, 0], [0, -1.57, -0.13], [0, -0.19, -0.92]]}]}, "ground_state": {"method": "r²SCAN+U", "program": "dft", "energy_above_hull_meV_per_atom": 0, "magnetic_order": "antiferromagnetic"}, "run_times": {"this_property": ["HSE06 single point (24 atoms, 8 k-points, spin-polarised): 21 s on 16 vCPUs (AMD EPYC).", "HSE06 DFPT permittivity and Born charges with their ground state (24 atoms, 8 k-points, further k-points of its own for the field's response, spin-polarised): 3.0 min on 32 vCPUs (AMD EPYC).", "Together these used 1.7 vCPU-hours."]}}